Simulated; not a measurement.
{"formula": "BaNiAs2", "space_group": "Cmcm", "property": "plasma frequency and Fermi velocity", "method": {"name": "r²SCAN", "program": "The DFT code and BoltzTraP2 26.3.1", "known_error": "In our tests on 28 metals, its plasma frequencies missed the measured ones by 13% in the median and were mostly too high, most of all in the magnets Fe and FeSn, at 1.7 and 2.6 times the measured."}, "notes": ["BoltzTraP2 interpolated the bands from 1398 irreducible k-points. The sums over the Fermi surface are at 300 K, without spin–orbit coupling. The plasma frequency is Drude's, unscreened. All electrons are taken to have one mean free path λ, which isn't calculated. Correlations that make electrons heavier are left out."], "structure": {"cell": {"a": 4.643, "b": 16.74, "c": 4.454}, "sites": [["Ba", "4c", 0, 0.1047, 0.25], ["Ni", "4c", 0, 0.309, 0.25], ["As", "4c", 0, 0.4546, 0.25], ["As", "4c", 0, 0.7493, 0.25]], "relaxed_in": "r²SCAN", "starting_structure": "a calculated one, made by putting other elements into a structure from the Materials Project or the Crystallography Open Database and relaxing it with the learned potential PET-OMat"}, "values": {"plasma_frequency_eV": 3.09, "rms_fermi_velocity_1e5_m_per_s": 4.69, "resistivity_times_mean_free_path_1e-16_ohm_m2": 26.1, "lowest_plasma_frequency_eV": 1.97, "highest_plasma_frequency_eV": 3.74, "resistivity_times_mean_free_path_along_best_axis_1e-16_ohm_m2": 18.1, "resistivity_times_mean_free_path_along_worst_axis_1e-16_ohm_m2": 60.6}, "ground_state": {"method": "r²SCAN", "program": "dft", "energy_above_hull_meV_per_atom": 33, "magnetic_order": "none"}, "notes_on_the_results": {"notes": ["The plasma frequency is 3.74 eV along c, 3.26 along a and 1.97 along b, with a root mean square of 3.09. On their own k-mesh, these sums have 0.36 states per eV and atom at the Fermi level.", "The resistivity times λ is 18.1 × 10⁻¹⁶ Ω m² along c, 23.2 along a and 60.6 along b, with a harmonic mean of 26.1."]}, "run_times": {"this_property": ["r²SCAN single point with band energies (8 atoms, 280 k-points, bands at 88 k-points): 14 s on 4 vCPUs (AMD EPYC).", "r²SCAN single point with band energies, 6 runs (8 atoms, 280 k-points): from 16 s (bands at 320 k-points) to 34 s (bands at 1,398 k-points) on 16 vCPUs (AMD EPYC), summing to 2.0 min.", "BoltzTraP2, band interpolation and Boltzmann transport, 4 runs (8 atoms, 4 bands): from 4 s (528 irreducible k-points) to 14 s (1,398 irreducible k-points) on 4 vCPUs, summing to 28 s.", "Together these used 35 vCPU-minutes."]}}